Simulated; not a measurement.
{"formula": "ScSi", "space_group": "Cmcm", "property": "relaxed structure and ground state", "method": {"name": "r²SCAN", "program": "dft", "in_general": "The crystal is relaxed with density functional theory in a plane-wave PAW code, using r²SCAN, a meta-GGA functional, with spin. DFT starts from a learned potential's guess (PET-MAD or PET-OMat) where that lies near the starting structure, and from the starting structure too where the guess goes far. A few collinear magnetic orders are tried wherever a moment survives, and the relaxation keeps the starting symmetry unless such an order lowers it. All this is at 0 K, for perfectly ordered crystals, without zero-point energy, spin–orbit coupling, a Hubbard U or long-range dispersion forces."}, "structure": {"cell": {"a": 3.992, "b": 9.892, "c": 3.663}, "sites": [["Sc", "4c", 0, 0.139, 0.25], ["Si", "4c", 0, 0.4193, 0.25]], "relaxed_in": "r²SCAN", "starting_structure": "a calculated one from the Materials Project", "before_relaxation": {"space_group": "Cmcm", "cell": {"a": 3.994, "b": 9.907, "c": 3.667}, "sites": [["Sc", "4c", 0, 0.1392, 0.25], ["Si", "4c", 0, 0.4194, 0.25]]}}, "values": {"volume_Å3_per_atom": 18.08, "density_g_per_cm3": 3.35, "formation_energy_eV_per_atom": -0.87, "cohesive_energy_eV_per_atom": 5.22, "band_gap_eV": 0.0, "magnetic_order": "none"}, "notes_on_the_results": {"notes": ["Relaxed ScSi: space group Cmcm, 4 atoms in the primitive cell, 18.08 Å³ per atom, 3.35 g/cm³", "Neighbours: Sc has 7 Si (5 at 2.77 and 2 at 2.95 Å) and 8 Sc (2 at 3.30, 4 at 3.49 and 2 at 3.66 Å). Si has 2 Si at 2.43 Å (98° apart) and 7 Sc (5 at 2.77 and 2 at 2.95 Å).", "Formation energy: −0.870 eV per atom, from hcp Sc (space group P6_3/mmc, ferromagnetic in r²SCAN, unlike the real metal; the moments lower it by about 40 meV per atom) and Si (space group Fd-3m).", "Cohesive energy: 5.22 eV per atom, from free atoms. The elements' own are Sc 4.03, Si 4.67. The calculated values leave out spin–orbit coupling, which lowers the cohesive energy of this crystal by 0.02 eV per atom, to 5.20. That estimate has only the changes in the elements' own cohesive energies.", "Magnetism: no moments. No lower state came from starting with parallel or opposed spins.", "Band gap (r²SCAN): none, so it is a metal. The density of states at the Fermi level, averaged over about 0.1 eV, is 0.49 per eV per atom."]}, "run_times": {"this_calculation": ["r²SCAN single point, 12 runs: from 4 s (4 atoms, 144 k-points, spin-polarised) to 20 s (8 atoms, 270 k-points, spin-polarised, light settings) on 4 vCPUs, summing to 99 s.", "r²SCAN relaxation, 2 runs (4 atoms): 7 s (480 k-points, 6 steps) and 33 s (2,880 k-points, 5 steps) on 4 vCPUs (Intel Xeon).", "r²SCAN single point with band energies (4 atoms, 560 k-points, bands at 491 k-points): 6 s on 4 vCPUs (AMD EPYC 9R45).", "Together these used 9.7 vCPU-minutes."]}}